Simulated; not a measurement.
{"formula": "YbRhIn5", "space_group": "P4/mmm", "property": "orbital make-up of the electronic states", "method": {"name": "r²SCAN, with Löwdin's projections of the states", "program": "our DFT code", "known_error": "In our tests on 61 crystals, our DFT code and VASP agreed within 0.05 eV on a centre and 1 point on a share nine times in ten, but another choice of orbitals often changes a share by 10 to 60% of itself, and typically moves a centre by 0.1 eV, or by 0.3 for an early metal's d and 0.7 for a metal's p."}, "notes": ["Our DFT code projects the states on free atoms' orbitals, made orthogonal by Löwdin's method, and our own script averages over energy, so counts and shares are approximate.", "A shell's centre is the mean energy of the middle 80% of its filled states, over all its element's atoms, and its marks are the means around their 10% and 90% points. Its count includes its share of the bonds, so a formally empty shell has one too.", "Energies are from the Fermi level, and states are counted down to −12 eV, or −17 for Yb 5d, In 5s and In 5p. A shell may have gaps between its marks, so its centre is a mean and needn't be a level. Weight in a distant band can pull a mark far out, and the centre too.", "Densities of states are of both spins, and are converged to about 5%, except beside narrow peaks and in dips. Those at the Fermi level are averaged over about 0.1 eV, so beside a steep edge they take in its tail.", "The rest of the states lies in shells that aren't named, such as most elements' outer s, or in no orbital, as between the atoms. Most metals' empty p shells aren't projected on, so their neighbours' counts and shares take in part of that weight.", "The d shell of Yb is wide enough to take in part of the neighbours' states, so its weight in the filled states and at the Fermi level can be too high.", "These states are calculated without spin–orbit coupling, which would split In 5p and Yb 4f.", "The remaining notes are on the crystal's structure and ground state.", "r²SCAN binds trivalent Yb too weakly, by about 0.6 eV for each Yb atom beyond its usual error, and divalent YbCl₂ by 0.4, in our tests against measurement. It also puts Yb's filled 4f levels too high, which narrows the gap of a compound of divalent Yb or closes it."], "values": {"filled_shells": {"Yb 5d": {"electrons_per_atom": 2.3, "centre_eV": -3.08, "lower_mark_eV": -7.2, "upper_mark_eV": -0.5}, "Yb 4f": {"electrons_per_atom": 13.7, "centre_eV": -0.49, "lower_mark_eV": -0.6, "upper_mark_eV": -0.4}, "Rh 4d": {"electrons_per_atom": 8.5, "centre_eV": -2.44, "lower_mark_eV": -4.1, "upper_mark_eV": -1.1}, "In 5s": {"electrons_per_atom": 1.0, "centre_eV": -5.74, "lower_mark_eV": -8.5, "upper_mark_eV": -2.2}, "In 5p": {"electrons_per_atom": 1.9, "centre_eV": -3.21, "lower_mark_eV": -7.3, "upper_mark_eV": -0.7}}, "states_at_the_fermi_level_per_eV_per_atom": 0.37, "mean_states_per_eV_per_atom_in_ranges_from_the_fermi_level": {"−1.5 to 0 eV": 1.78, "−0.3 to 0 eV": 0.54, "0 to 0.3 eV": 0.33, "0 to 1.5 eV": 0.4}, "shares_at_the_fermi_level_percent": {"In 5p": 41, "Yb 4f": 22, "Yb 5d": 14, "Rh 4d": 13, "In 5s": 8, "the rest": 2}, "states_at_the_fermi_level_per_eV_per_atom_of_its_element": {"Yb 5d": 0.36, "Yb 4f": 0.57, "Rh 4d": 0.35, "In 5s": 0.041, "In 5p": 0.22}}, "structure": {"cell": {"a": 4.619, "c": 7.457}, "sites": [["Yb", "1a", 0, 0, 0], ["Rh", "1b", 0, 0, 0.5], ["In", "1c", 0.5, 0.5, 0], ["In", "4i", 0, 0.5, 0.3003]], "relaxed_in": "r²SCAN", "starting_structure": "a measured one from the Crystallography Open Database"}, "ground_state": {"method": "r²SCAN", "program": "our DFT code", "energy_above_hull_meV_per_atom": 0, "magnetic_order": "none"}, "notes_on_the_results": {"notes": ["Within 1.5 eV of the Fermi level the density of states, per eV and atom and averaged over about 0.1 eV, is highest (8.81) at −0.50 eV. It stays above half of that from −0.58 to −0.38 eV. Within 1.5 eV of the Fermi level it is lowest (0.30) at +0.55 eV.", "The remaining notes are on the crystal's structure and ground state.", "Spin–orbit coupling takes the ground state's density of states at the Fermi level from 0.37 to 0.51 per eV per atom."]}, "run_times": {"this_property": ["Our DFT code, r²SCAN single point with density of states (7 atoms, 320 k-points, 1,764-point k-mesh for the density of states): 36 s on 4 vCPUs (AMD EPYC)."]}}